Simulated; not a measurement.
{"formula": "CaCuSi", "space_group": "P-6m2", "property": "orbital make-up of the electronic states", "method": {"name": "r²SCAN, with Löwdin's projections of the states", "program": "our DFT code", "known_error": "In our tests on 61 crystals, our DFT code and VASP agreed within 0.05 eV on a centre and 1 point on a share nine times in ten, but another choice of orbitals often changes a share by 10 to 60% of itself, and typically moves a centre by 0.1 eV, or by 0.3 for an early metal's d and 0.7 for a metal's p."}, "notes": ["Our DFT code projects the states on free atoms' orbitals, made orthogonal by Löwdin's method, and our own script averages over energy, so counts and shares are approximate.", "A shell's centre is the mean energy of the middle 80% of its filled states, over all its element's atoms, and its marks are the means around their 10% and 90% points. Its count includes its share of the bonds, so a formally empty shell has one too.", "Energies are from the Fermi level, and states are counted down to −12 eV, or −17 for Si 3p. A shell may have gaps between its marks, so its centre is a mean and needn't be a level. Weight in a distant band can pull a mark far out, and the centre too.", "Densities of states are of both spins, and are converged to about 5%, except beside narrow peaks and in dips. Those at the Fermi level are averaged over about 0.1 eV, so beside a steep edge they take in its tail.", "The rest of the states lies in shells that aren't named, such as most elements' outer s, or in no orbital, as between the atoms. Most metals' empty p shells aren't projected on, so their neighbours' counts and shares take in part of that weight.", "The empty d shell of Ca is projected on for the shares, and not for the counts.", "The d shell of Ca is wide enough to take in part of the neighbours' states, so its weight at the Fermi level can be too high."], "caution": "The crystal's structure or ground state is in some doubt; see the notes after the results.", "structure": {"cell": {"a": 4.034, "c": 4.262}, "sites": [["Ca", "1a", 0, 0, 0], ["Cu", "1d", "1/3", "2/3", 0.5], ["Si", "1f", "2/3", "1/3", 0.5]], "relaxed_in": "r²SCAN", "starting_structure": "a calculated one from the Materials Project"}, "values": {"filled_shells": {"Cu 3d": {"electrons_per_atom": 9.7, "centre_eV": -3.34, "lower_mark_eV": -4.0, "upper_mark_eV": -2.5}, "Si 3p": {"electrons_per_atom": 3.8, "centre_eV": -2.12, "lower_mark_eV": -4.4, "upper_mark_eV": -0.3}}, "states_at_the_fermi_level_per_eV_per_atom": 0.46, "mean_states_per_eV_per_atom_in_ranges_from_the_fermi_level": {"−1.5 to 0 eV": 0.58, "−0.3 to 0 eV": 0.5, "0 to 0.3 eV": 0.45, "0 to 1.5 eV": 0.37}, "shares_at_the_fermi_level_percent": {"Si 3p": 57, "Ca 3d": 23, "Cu 3d": 11, "the rest": 9}, "states_at_the_fermi_level_per_eV_per_atom_of_its_element": {"Ca 3d": 0.32, "Cu 3d": 0.15, "Si 3p": 0.79}}, "ground_state": {"method": "r²SCAN", "program": "our DFT code", "energy_above_hull_meV_per_atom": 14, "magnetic_order": "none"}, "notes_on_the_results": {"notes": ["Within 1.5 eV of the Fermi level the density of states, per eV and atom and averaged over about 0.1 eV, is highest (0.67) at −0.80 eV. Within 1.5 eV of the Fermi level it is lowest (0.28) at +1.35 eV.", "The remaining notes are on the crystal's structure and ground state.", "Another structure of this formula, one built by analogy with a form of CaCuSn, in space group Imm2, lies 12 meV per atom below the crystal."]}, "run_times": {"this_property": ["Our DFT code, r²SCAN single point with density of states, 2 runs (3 atoms, 800 k-points, 5,776-point k-mesh for the density of states): 12 s each on 4 vCPUs (AMD EPYC).", "Of these, the runs added for the analysis of the shells (methods run: r²SCAN) used 48 vCPU-seconds.", "Of these, the runs added for the analysis of the Fermi level (methods run: r²SCAN) used 48 vCPU-seconds.", "A calculation may also rest on runs that weren't added for it."]}}